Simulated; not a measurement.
{"formula": "K3TbBi2Te6", "space_group": "C2/m", "property": "relaxed structure and formation energy", "method": {"name": "r²SCAN+rVV10", "program": "Our DFT code, and our DFT code for spin–orbit coupling"}, "notes": ["A learned potential took the relaxation's first steps, and DFT finished it. No distortion of lower symmetry was looked for, except any that an order of spins or orbitals brings, so the crystal may be unstable against one.", "The values with spin–orbit coupling rest on a further run, with no atom moved. All the others leave it out. In our tests on four compounds of Pb, formation energies lay 0.12 eV per atom below measured enthalpies on average without the coupling, and 0.03 below with it.", "The hull is built from a list of measured and predicted phases of these elements, in the same method. Most of those were relaxed by a learned potential and then loosely by DFT, which in a few left the potential's cell as it was.", "A label such as K1 counts that element's sites, in the structure's order.", "Our list of phases has no other structure of this formula, so none was compared.", "Tb is calculated as trivalent, with its 4f electrons held in the core, so their moment and levels are left out. Its PAW file is pslibrary's, regenerated with an added f projector that was set by agreement with VASP.", "Without spin–orbit coupling, the gap in r²SCAN+rVV10 of a compound of Pb, Bi or Po can be far wider than the real one, as it is in PbTe and Bi₂Te₃.", "With spin–orbit coupling a gap in r²SCAN+rVV10 is usually too narrow, so it needn't be nearer the real one than the gap without."], "structure": {"cell": {"a": 7.836, "b": 13.571, "c": 8.532, "beta": 107.82}, "sites": [["K", "2a", 0, 0, 0], ["K", "4g", 0, 0.331, 0], ["Tb", "2d", 0, 0.5, 0.5], ["Bi", "4h", 0, 0.1663, 0.5], ["Te", "4i", 0.2417, 0, 0.7144], ["Te", "8j", 0.2359, 0.3351, 0.7133]], "relaxed_in": "r²SCAN+rVV10", "before_relaxation": {"source": "a calculated one from the Alexandria database", "space_group": "C2/m", "cell": {"a": 7.926, "b": 13.728, "c": 8.681, "beta": 107.71}, "sites": [["K", "2a", 0, 0, 0], ["K", "4g", 0, 0.3301, 0], ["Tb", "2d", 0, 0.5, 0.5], ["Bi", "4h", 0, 0.1662, 0.5], ["Te", "4i", 0.241, 0, 0.7109], ["Te", "8j", 0.2344, 0.3352, 0.7096]]}}, "values": {"formation_energy_eV_per_atom": -1.036, "energy_above_hull_meV_per_atom": 4, "band_gap_eV": 2.07, "gap_is_direct": false, "least_direct_gap_eV": 2.24, "density_g_per_cm3": 5.61, "volume_Å3_per_atom": 35.99, "magnetic_order_without_4f_moments": "none", "formation_energy_with_spin_orbit_eV_per_atom": -0.987, "band_gap_with_spin_orbit_eV": 1.29, "least_direct_gap_with_spin_orbit_eV": 1.47, "dimensions_of_bonding": 3, "is_polar": false, "nearest_neighbours_Å": {"Tb–Te": 3.11, "Bi–Te": 3.15, "K–Te": 3.49}, "neighbours": {"K1": "6 Te (4 at 3.49 and 2 at 3.51 Å) [KTe₆ octahedron, angles 80 to 100°]", "K2": "6 Te (2 at 3.49 and 4 at 3.50 Å) [KTe₆ octahedron, angles 80 to 100°]", "Tb": "6 Te (4 at 3.11 and 2 at 3.12 Å) [TbTe₆ octahedron]", "Bi": "6 Te at 3.15 Å [BiTe₆ octahedron]", "Te1": "1 Tb at 3.12 Å, 2 Bi at 3.15 Å and 3 K (2 at 3.50 and 1 at 3.51 Å)", "Te2": "1 Tb at 3.11 Å, 2 Bi at 3.15 Å and 3 K (2 at 3.49 and 1 at 3.50 Å)"}, "lowest_mixture_of_other_formulas": [{"formula": "KBiTe2", "space_group": "R-3m", "share_of_atoms": 0.667, "formation_energy_eV_per_atom": -0.729, "structure_is_by_analogy": true}, {"formula": "KTbTe2", "space_group": "R-3m", "share_of_atoms": 0.333, "formation_energy_eV_per_atom": -1.659, "structure_is_by_analogy": true}], "energy_above_that_mixture_meV_per_atom": 4}, "notes_on_the_results": {"notes": ["Through its 6 Te, Tb shares edges with 6 Bi. Through its 6 Te, Bi shares edges with 3 Tb and 3 Bi. That count leaves out K.", "The formation energy is relative to bcc K, hcp Tb (with weak ferromagnetic 5d moments in r²SCAN+rVV10; another order or stacking of that metal may lie slightly lower), rhombohedral Bi and trigonal Te.", "Formation energies here have false steps from one lanthanide to the next. The energy above the hull mostly cancels these steps. These calculations overstate the lanthanides' contraction. In our r²SCAN tests against measured cells, insulators' volumes were typically 2% too large with Pr or Nd and 1 to 2% too small with Dy to Tm, against 0.5% too large with Y, La or Lu.", "No moments survive from a start with parallel spins.", "The band gap is indirect, from the zone-boundary point k = (0, 1, 0) to the zone-boundary point k = (0, 0, 0.5). The least direct gap lies at the zone-boundary point k = (0, 0, 0.5). Here k is in the reciprocal axes of the conventional cell.", "The earlier builds can't add it with PAW files that hold 4f electrons in the core. The two runs' gaps are 1.29 eV with the coupling and 2.06 eV without it, and the gap that is given adds that change to the ground state's own."], "on_the_method": {"known_error": "On compounds with a large volume per atom in our tests, it missed measured formation enthalpies by 0.06 eV per atom and volumes by 1.7% on average. Its competing phases and elements may have used any of our builds. Put on one zero, their energies agreed within 0.13 meV per atom in nine of ten, but about one magnetic run in fifty ended in another state."}}, "run_times": {"relaxation_and_ground_state": ["The learned potential PET-OMat, first guess at the structure, which DFT may not use (12 atoms): 9 s on 4 vCPUs (Intel Xeon).", "Our DFT code, r²SCAN+rVV10 single point (12 atoms, 3×3×3 k-mesh, spin-polarised): 42 s on 4 vCPUs (Intel Xeon).", "Our DFT code, r²SCAN+rVV10 relaxation, 2 runs (12 atoms): 6 s (100 k-points, 2 steps) and 17 s (3×3×3 k-mesh, 6 steps) on 16 vCPUs.", "Our DFT code, r²SCAN+rVV10 single point with band energies, 2 runs (12 atoms, 3×3×3 k-mesh): 23 s (bands at 81 k-points) and 31 s (bands at 60 k-points) on 16 vCPUs (Intel Xeon).", "Our DFT code, r²SCAN+rVV10 single point with band energies (12 atoms, 18 k-points, bands at 11 k-points): 21 s on 4 vCPUs (Intel Xeon).", "Our DFT code, r²SCAN+rVV10+SOC single point with band energies (12 atoms, 18 k-points, bands at 11 k-points, with a search for the band edges over many further k-points): 3.0 min on 4 vCPUs (Intel Xeon).", "Together these used 37 vCPU-minutes."]}}